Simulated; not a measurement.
{"formula": "Na3In2CrO6", "space_group": "C2/m", "property": "magnetocrystalline anisotropy and orbital moments", "method": {"name": "r²SCAN with spin–orbit coupling, in the projected form, by second variation", "program": "dft", "known_error": "On insulators with first-row d³ or high-spin d⁵ ions in our tests, it missed the measured anisotropy by up to 0.35 meV per magnetic atom. On eight of those in the DFT code, second variation missed by up to 0.13 meV, which was half of that crystal's measured value, and gave the wrong sign for one with a tiny anisotropy. r²SCAN has no unique form for spins that can tilt. On 60 random magnets with small cells, in the DFT code but with older PAW data and coarser k-meshes, the spin–orbit part in its multicollinear form, which we trust less, differed from the projected form's by a median of 21%, and had the other sign for 6. In the projected form, second variation came within 10% of self-consistent runs for 56 of the 58 of those that had both."}, "notes": ["These values belong to the calculated collinear order, which may well not be the real one, and another order would have others.", "Spin–orbit coupling is added to the collinear state by second variation. In r²SCAN the spin moments within atomic spheres are Cr ±2.48 μB. This calculation leaves out the U, so its moments and gap differ from the ground state's. Without spin–orbit coupling, and on a rough k-mesh, the gap is about 2.3 eV.", "The anisotropy is for 0 K, and includes the dipolar energy. We haven't tested the orbital moments against measurements.", "The remaining notes are on the crystal's structure and ground state.", "In our tests on oxides, the gap in r²SCAN with a U missed measured ones by 0.5 eV on average, and was about as often too wide as too narrow.", "r²SCAN+U can choose the wrong magnetic order, or give one to a crystal that really has none."], "caution": "Some of these results are doubtful; see the notes after them.", "structure": {"cell": {"a": 5.478, "b": 9.486, "c": 5.693, "beta": 108.73}, "sites": [["Na", "2a", 0, 0, 0], ["Na", "4g", 0, 0.3363, 0], ["In", "4h", 0, 0.1668, 0.5], ["Cr", "2d", 0, 0.5, 0.5], ["O", "4i", 0.2554, 0, 0.7062], ["O", "8j", 0.2262, 0.3432, 0.7089]], "relaxed_in": "r²SCAN+U (U = 1 eV on Cr)", "starting_structure": "a calculated one from the Alexandria database"}, "values": {"anisotropy_constant_MJ_per_m3": 0.044, "anisotropy_energy_meV_per_magnetic_atom": 0.038, "easy_axis": "[0.26 0.02 1]", "hard_axis": "[1 −0.31 0.10]", "direction_is_clear_of_the_known_error": false, "orbital_moments_μB": {"spins along [0.26 0.02 1]": {"Cr": -0.025}, "spins along [0.97 1 0.02]": {"Cr": -0.023}}}, "ground_state": {"method": "r²SCAN+U", "program": "dft", "energy_above_hull_meV_per_atom": 27, "magnetic_order": "antiferromagnetic"}, "notes_on_the_results": {"notes": ["In the calculated order, spins are opposed in 2/3 of the Cr–Cr pairs at 5.48 Å and in none at 5.69 Å. The real crystal's pattern can be another.", "The easiest direction comes out as [0.26 0.02 1]. Spins along [0.97 1 0.02] cost 0.0381 meV per magnetic atom more, and along [1 −0.31 0.10], the hardest, 0.0544. The barrier between the first two is K = 0.044 MJ/m³. K is less than semilocal functionals usually miss by in an insulator, so which direction is easier isn't settled. The order has less symmetry than the crystal, and this is for the domain whose spins are reversed by the shortest step along [1 −1 0] and kept by that along [110].", "In meV per magnetic atom, the energy along [0.97 1 0.02] less that along [0.26 0.02 1] is made of +0.0388 from spin–orbit coupling in second variation and −0.0007 from the dipolar fields between the atoms (without a sample's shape). Half the change in each element's spin–orbit energy is Na −0.0001, In +0.0008, Cr +0.0370, O +0.0013. That splits what two elements cause together equally between them, and would add up to the first part if second order were exact.", "Orbital moments are means over a site's atoms, projected on orthogonalised (Löwdin) atomic orbitals, in second variation, and positive where parallel to the atom's spin.", "The dipolar part is summed over the spin density of the run without spin–orbit coupling. It leaves out each atom's field on itself, taking an atom to be all the points that lie nearest to it. With touching spheres as the atoms, it would be +0.0022 meV per magnetic atom, in place of −0.0007.", "In its projected form, r²SCAN sees the spin density only along the direction that is being tested, so a tilt of the spins away from that direction has no exchange field.", "The finest k-mesh has 320 points, with a smearing of 0.05 eV. The directions are compared by their free energies at that smearing. The PAW data and the cutoff, of 594 eV, are the defaults of the DFT code."]}, "run_times": {"this_property": ["r²SCAN single point (24 atoms, 40 k-points, spin-polarised): 58 s on 4 vCPUs (Intel Xeon).", "NumPy and SciPy, dipolar sum over the spin density: 26 s on 4 vCPUs (Intel Xeon).", "r²SCAN single point with force-theorem magnetic anisotropy, continued from the converged state, 2 runs (24 atoms, 40 k-points, spin-polarised): 3.9 min and 16 min (320-point k-mesh for the non-self-consistent bands) on 4 vCPUs (Intel Xeon).", "Together these used 86 vCPU-minutes."]}}